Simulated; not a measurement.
{"step": "CCCCC* → CCC* + C2*", "face": "θ-CuAl₂(001)", "about": "Part of a network of reactions for the thermal atomic layer deposition of CuAl2 on itself. The slab was cut from the crystal at rev-vdW-DF2's lattice (a = 6.044, c = 4.870 Å), and is 7.1 Å thick, with its lowest 55% of atoms held and Al outermost. In rev-vdW-DF2 it had the lowest surface energy of 29 endings of 9 low-index faces that aren't polar, each in its smallest cell, at chemical potentials midway between those of the film's equilibria with its two neighbouring solids. In rev-vdW-DF2's tests of this slab with Cl, CO and an adatom, a finer k-mesh than the energies' moved an energy of adsorption by up to 0.07 eV (5.8%), a wider cell (where the site was the same) by 0.02 eV (1.8%), and more held layers by 0.10 eV (8.0%), where the percentages are of those energies' mean size. The film is taken to be this form of the crystal, though it may grow in another, or be amorphous.", "method": "Plane-wave PAW DFT in our DFT code. rev-vdW-DF2 made the structures and vibrations, from starts that learned potentials proposed, and r²SCAN+rVV10, optB88-vdW and RPBE are single points on those structures. optB88-vdW is close kin to rev-vdW-DF2, so their agreement shows little, and RPBE has no dispersion, so it binds large fragments too weakly. A star marks what is adsorbed. Each fragment is alone in its cell on a clean face, where a film that grows is crowded and rough. Energies are electronic, with no zero-point energy unless they say so. The slab is Al64Cu24, with its lowest 48 atoms held, in a cell of 1.46 nm² by 22.5 Å, with a dipole correction. Its k-mesh is 3×3 for structures and 3×3 for energies, which are extrapolated from a Gaussian smearing of 0.2 eV. Each energy had a search for lower electronic states. rev-vdW-DF2's also tested for a magnet, and the other methods have spin only where it found one. Wavenumbers are with the slab held still, so by the reduced mass the stretch of a bond to one of its atoms is too low, by up to about half where that atom is much the lighter. Reactants and products are each at their lowest found, and apart, from runs that aren't among those timed here. Atoms count as bonded within 1.22 times the sum of their covalent radii plus 0.1 Å, and hollows of different stacking aren't told apart.", "search": "The learned potential PET-MAD began 18 scans and 40 guesses with the bonds half made, and refined the lowest, which it also tried at 24 other places. Another learned potential climbed from 32 copies of the lowest tops. DFT tried 4 of the lowest paths, and a lower one may exist. Moves between sites and conformers are taken to be faster than the step. One calculator jumped between all these structures, which is the likely cause of any warning on its trajectory's energy.", "known_errors": ["Against 15 barriers of small molecules on Ru, Rh, Ir and NiAl, derived from measurements (three are those of functionals that match molecular beams, one of them RPBE), the mean absolute error was 0.41 eV (46% of the mean size) in rev-vdW-DF2, 0.50 (55%) in r²SCAN+rVV10, 0.35 (39%) in optB88-vdW and 0.16 (18%) in RPBE. On average rev-vdW-DF2 put the 7 from the gas 0.56 eV (77%) too low, the 5 splittings on the surface 0.29 eV (31%) too low and the 3 recombinations 0.28 eV (22%) too high. In rev-vdW-DF2, 29 differences between them of over 0.2 eV (0.87 on average) were 58% off, and 86% had the right sign. So rev-vdW-DF2 missed our pass mark (0.2 eV and 25%, with differences under 50% off and 85% right in sign). RPBE met it. Trends between faces are barely tested. No measured case had a halogen, a precursor or a large ligand, or was on Mo or a silicide.", "No measured case had B, Si, P, a bare cluster or a C–C scission, and the error in an energy of formation grows with each atom.", "A random 162 steps were searched again on PET-MAD alone, about three times as hard and from another seed. In rev-vdW-DF2 its top was over 0.1 eV lower (about 14% of a typical barrier) in 24, and that much higher in 11. Only 10 of the lower ones were converged saddles that lead to the products, and those were at most 0.5 eV lower.", "As a test of the program alone, VASP made r²SCAN+rVV10 single points on the same structures for 1099 steps of smaller fragments without spin. Its barriers differed from our DFT code's by a mean 0.004 eV (0.6% of their mean size), and by at most 0.03."], "outcome": "The top is a saddle that was converged on DFT's forces, with a negative curvature along its mode. DFT relaxations from its two sides gave the structures before and after it. Those could stop at 0.05 eV/Å, so either may be a shelf and no true minimum.", "top_above_the_reactants_eV": {"rev-vdW-DF2": 1.49, "r²SCAN+rVV10": 1.59, "optB88-vdW": 1.39, "RPBE": 1.66, "range": "0.27 eV, 18% of their mean size (0.20 eV without RPBE)"}, "reaction_energy_eV": {"rev-vdW-DF2": 0.47, "r²SCAN+rVV10": 0.62, "optB88-vdW": 0.29, "RPBE": 0.56, "range": "0.33 eV, 68% of their mean size (0.33 eV without RPBE)", "signs": "agree"}, "rates": {"about": "By transition-state theory, at kT/h over the highest in free energy of the top and the two sides, with no tunnelling, diffusion or count of equivalent paths. Where two fragments meet, a constant is per site, and is to be multiplied by both coverages. The adsorbate's atoms vibrate harmonically on a rigid slab, with imaginary modes and those under 50 cm⁻¹ raised to that, which understates the entropy of what is loosely bound.", "°C": [200, 300, 400], "forward": {"rev-vdW-DF2_zero_point_change_to_the_top_eV": -0.04, "rev-vdW-DF2_prefactor_over_the_top_at_300_°C_per_s": "2.6e+12", "log10_rate_constant_per_s": {"rev-vdW-DF2": [-3.0, -0.3, 1.6], "r²SCAN+rVV10": [-4.1, -1.2, 0.8], "optB88-vdW": [-1.9, 0.6, 2.4], "RPBE": [-4.8, -1.8, 0.3], "range": [2.9, 2.4, 2.1], "range_without_RPBE": [2.2, 1.8, 1.6]}}, "backward": {"rev-vdW-DF2_zero_point_change_to_the_top_eV": -0.03, "rev-vdW-DF2_prefactor_over_the_top_at_300_°C_per_s": "1.2e+13", "log10_rate_constant_per_s": {"rev-vdW-DF2": [2.4, 4.3, 5.7], "r²SCAN+rVV10": [2.9, 4.7, 6.0], "optB88-vdW": [1.6, 3.7, 5.1], "RPBE": [1.6, 3.6, 5.1], "range": [1.3, 1.1, 0.9], "range_without_RPBE": [1.3, 1.0, 0.9]}}}, "in_rev-vdW-DF2": {"apart": {"CCCCC*": "C to 3 Al (×2); C to 1 Al (×2)", "C2*": "C to 2 Al and 1 Cu (×2)", "CCC*": "C to 2 Al (×3)"}, "along_the_path": {"before": {"eV_against_the_top_on_the_structures_mesh": -0.88, "parting_C2–C3_Å": 1.46, "bonded": "C to 2 Al and 1 Cu; C to 1 Al and 1 Cu; C to 1 Al; C to 2 Al; C to 3 Al"}, "top": {"eV_against_the_top_on_the_structures_mesh": 0.0, "parting_C2–C3_Å": 2.26, "bonded": "C to 2 Al and 1 Cu; C to 1 Al and 1 Cu; C to 1 Al; C to 2 Al; C to 3 Al"}, "after": {"eV_against_the_top_on_the_structures_mesh": -1.05, "parting_C2–C3_Å": 3.52, "bonded": "C to 2 Al and 1 Cu (×2); C to 2 Al (×3)"}}, "at_the_top": {"bonds_to_the_slab_Å": {"C1–Al(s)": [1.98, 2.09], "C1–Cu(s)": [2.14], "C2–Al(s)": [1.98], "C2–Cu(s)": [2.16], "C3–Al(s)": [1.92], "C4–Al(s)": [2.39, 2.5], "C5–Al(s)": [2.0, 2.05, 2.06]}, "own_bonds_Å": {"C1–C2": 1.32, "C3–C4": 1.29, "C4–C5": 1.35}, "bader_charge_e": -4.71, "bader_charges_e": {"C1": -1.24, "C2": -0.76, "C3": -0.64, "C4": -0.45, "C5": -1.61}, "work_function_eV": {"clean": 4.06, "with_it": 4.49}, "d_band_centre_of_the_bonded_atoms_when_clean_eV": -3.8, "largest_move_of_a_slab_atom_Å": 0.87, "wavenumbers_cm-1": "272i 198 253 310 353 365 384 432 457 506 533 549 1209 1474 1709", "structure_Å": "C1 0.00 0.00 0.88; C2 -0.13 -1.31 1.04; C3 1.43 -2.59 2.05; C4 0.69 -3.64 1.90; C5 -0.22 -4.45 1.30; Cu(s) 0.24 -0.89 -1.05; Al(s) 1.02 1.54 0.18; Al(s) -1.95 0.28 0.18; Al(s) -1.06 -2.88 0.28; Al(s) 2.70 -2.10 0.70; Al(s) 1.24 -4.92 -0.05; Al(s) -1.49 -5.72 0.42"}}, "doubts": ["Some of these results are doubtful; see the notes after them."], "notes_on_the_results": {"doubts": ["CCCCC* moves distant atoms of the slab by up to 0.49 Å, so its energy may include a change of the face itself.", "CCC* moves an atom of the slab by 0.86 Å, so it doesn't simply lie on the face as that was cut.", "The top moves an atom of the slab by 0.87 Å, so it doesn't simply lie on the face as that was cut."]}, "run_times": ["a search for a fragment's poses with the learned potential PET-MAD (93 atoms): 631 s on 16 vCPUs (AMD EPYC).", "a search for a step's saddles with the learned potential PET-MAD (93 atoms): 1,061 s on 16 vCPUs (AMD EPYC).", "rev-vdW-DF2 search for a saddle and its ends in our DFT code, with the learned potential PET-MAD choosing the steps, 2 runs (93 atoms): 1,256 to 1,808 s each on 16 vCPUs (AMD EPYC).", "rev-vdW-DF2 relaxation of a slab in our DFT code (88 atoms): 45 s on 16 vCPUs (AMD EPYC).", "rev-vdW-DF2 single point on a slab in our DFT code, with a search for lower electronic states, 3 runs (88 to 93 atoms): 23 to 354 s each on 16 vCPUs (AMD EPYC).", "r²SCAN+rVV10 single point on a slab in our DFT code, with a search for lower electronic states, 2 runs (88 to 93 atoms): 96 to 233 s each on 16 vCPUs (AMD EPYC).", "optB88-vdW single point on a slab in our DFT code, with a search for lower electronic states, 2 runs (88 to 93 atoms): 29 to 64 s each on 16 vCPUs (AMD EPYC).", "RPBE single point on a slab in our DFT code, with a search for lower electronic states, 2 runs (88 to 93 atoms): 28 to 41 s each on 16 vCPUs (AMD EPYC).", "searches for saddles and their ends with a learned potential, and not DFT (93 atoms): 18 s on one shared H100.", "rev-vdW-DF2 force constants of an adsorbate by finite differences in our DFT code (93 atoms): 1,148 s on 16 vCPUs (AMD EPYC)."]}